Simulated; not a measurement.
{"formula": "Ca12Cu5In", "space_group": "Immm", "property": "Bader charges", "method": {"name": "r²SCAN, with Bader's analysis of the density", "program": "our DFT code", "known_error": "In our tests on over 100 crystals, our DFT code's and VASP's mean charges of an element differed by 0.01 e in the median, and by about 0.3 e at most, in perchlorates, where our DFT code's match a calculation with all the electrons."}, "notes": ["Sites are numbered by element in the order of the structure's list, and are given only where an element's atoms differ by 0.05 e or more.", "A Bader charge is not an oxidation state: in a salt it's usually smaller, and in an alloy it also counts how the atoms share the space.", "Our own script averages the atoms' charges, and gives any maximum of the density on a bond between two like atoms of a non-metal or metalloid to those atoms.", "Electrons between the atoms, as in an electride, count as an atom's unless the density has a maximum there."], "structure": {"cell": {"a": 9.808, "b": 10.03, "c": 10.717}, "sites": [["Ca", "8l", 0, 0.1908, 0.2289], ["Ca", "8m", 0.3009, 0, 0.3257], ["Ca", "8n", 0.2866, 0.1836, 0], ["Cu", "2a", 0, 0, 0], ["Cu", "4g", 0, 0.3748, 0], ["Cu", "4j", 0.5, 0, 0.1132], ["In", "2c", 0.5, 0.5, 0]], "relaxed_in": "r²SCAN", "starting_structure": "a calculated one from the Alexandria database"}, "values": {"mean_charges_e": {"Ca": 1.16, "Cu": -1.86, "In": -2.94}, "charges_of_unlike_sites_e": {"Ca1": 1.12, "Ca2": 1.16, "Ca3": 1.2, "Cu1": -2.11, "Cu2": -1.74, "Cu3": -1.86}, "mean_basin_volumes_Å3": {"Ca": 19.1, "Cu": 40.2, "In": 67.9}, "electrons_outside_the_atoms_per_formula_unit": 1.7}, "ground_state": {"method": "r²SCAN", "program": "our DFT code", "energy_above_hull_meV_per_atom": 44, "magnetic_order": "none"}, "notes_on_the_results": {"notes": ["The density has maxima away from the nuclei, whose 1.70 electrons per formula unit belong to no atom.", "The basins leave out 6% of the cell, where the density is under 0.001 electrons per bohr³ or belongs to no atom."]}, "run_times": {"this_property": ["Our DFT code, r²SCAN single point with Bader charges (18 atoms, 192 k-points): 39 s on 16 vCPUs (Intel Xeon)."]}}